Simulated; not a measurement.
{"formula": "CsPbI3", "space_group": "Pnma", "property": "effective masses", "method": {"name": "r²SCAN+rVV10 without spin–orbit coupling or phonons, as the bare bands' conductivity masses, averaged over each edge's carriers at 300 K", "program": "The DFT code and BoltzTraP2 26.3.1"}, "notes": ["A carrier's mass is the harmonic mean over directions.", "The distance to the next band is the least at one k-point, among the states within 0.1 eV of the edge.", "Spin–orbit coupling on its heavy atoms can change the masses markedly.", "The remaining notes are on the crystal's structure and ground state.", "A real form can lie above another if it is made at high pressure or temperature. DFT can also misrank two forms, as r²SCAN puts rutile above anatase, and hcp Co above bcc.", "Without spin–orbit coupling, the gap in r²SCAN+rVV10 of a halide of Tl or Pb is typically about 10% too narrow.", "With spin–orbit coupling a gap in r²SCAN+rVV10 is usually too narrow, so it needn't be nearer the real one than the gap without."], "caution": "Some of these results are doubtful; see the notes after them.", "structure": {"cell": {"a": 9.057, "b": 12.462, "c": 8.275}, "sites": [["Cs", "4c", 0.09, 0.25, 0.4608], ["Pb", "4a", 0, 0, 0], ["I", "4c", 0.4975, 0.25, 0.5826], ["I", "8d", 0.1898, 0.5392, 0.6788]], "relaxed_in": "r²SCAN+rVV10", "starting_structure": "a measured one from the Crystallography Open Database"}, "values": {"electron_mass_mₑ": 0.36, "electron_masses_by_direction_mₑ": {"along c": 0.29, "along a": 0.32, "along b": 0.55}, "electron_density_of_states_mass_mₑ": 0.44, "effective_density_of_conduction_states_at_300_K_per_cm3": 7.4e+18, "conduction_bottom_at": "Γ", "distance_to_the_next_conduction_band_eV": 0.0, "hole_mass_mₑ": 0.31, "hole_masses_by_direction_mₑ": {"along b": 0.25, "along c": 0.33, "along a": 0.4}, "hole_density_of_states_mass_mₑ": 0.3, "effective_density_of_valence_states_at_300_K_per_cm3": 4.1e+18, "valence_top_at": "Γ", "distance_to_the_next_valence_band_eV": 0.33}, "ground_state": {"method": "r²SCAN+rVV10", "program": "dft", "energy_above_hull_meV_per_atom": 26, "magnetic_order": "none"}, "notes_on_the_results": {"notes": ["The remaining notes are on the crystal's structure and ground state.", "The crystal lies 26 meV per atom above another structure of this formula, a measured one (COD 4127358) in space group Pnma too but with its atoms arranged differently.", "The ground state's band edges weren't searched for again with spin–orbit coupling, so its gap with that may be too wide."], "on_the_method": {"known_error": "Spin–orbit coupling takes much of this crystal's gap, so these masses can be far off, which our tests don't cover."}}, "run_times": {"this_property": ["r²SCAN+rVV10 single point with band energies, 6 runs (20 atoms, 18 k-points): from 21 s (bands at 20 k-points) to 2.4 min (bands at 320 k-points) on 16 vCPUs (AMD EPYC), summing to 8.3 min.", "BoltzTraP2, band interpolation and Boltzmann transport (20 atoms, 6 bands, 609 irreducible k-points): 7 s on 4 vCPUs (AMD EPYC).", "Together these used 2.2 vCPU-hours."]}}